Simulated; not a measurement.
{"material": "amorphous SiO₂/largely crystalline HfO₂ with an oxide layer of 75% Gd and 25% Th", "family": "dipole layers between amorphous silica and largely crystalline hafnia", "design": {"dopant": "Gd", "codopant": "Th", "share": 25}, "added_cations_1e14_per_cm2": {"Gd": 5.44, "Th": 1.81}, "method": "Learned potentials made this structure. NEP89 quenched the two films, and PET-MAD relaxed them, and then, with every mass set to 25 u, melted the middle of the stack at 5000 K, held it at 3200 K for 4.5 ps, cooled it to 1400 K in 9 ps and then to 100 K, and relaxed it. r²SCAN in VASP at 420 eV (PAW, Γ point, dipole correction) then relaxed it for up to 12 steps, towards 0.12 eV/Å. Atoms tagged 0 stayed where the potentials put them, and those tagged 2 moved as one body. A threshold shift is the vacuum step of a blank, which is the same stack with a layer of HfO₂, less this stack's. The learned potential is poor for open 4f shells, so it melted Y in place of Gd, and only the DFT relaxation tells the two apart. There Gd is trivalent, with its 4f electrons held in the core, so their levels are left out of the gap. Our DFT code has no PAW file of Eu, Gd or Yb with 4f in the core, so VASP calculated these cells. The undoped ones are our DFT code's.", "check_against_measurements": "This method missed its check: for six elements, differences between mean shifts were 0.32 V off, where 0.25 was allowed and predicting no change gives 0.44. That supports a large change's direction, and not its size. The other quantities are unchecked. Measured with Gd alone, in other stacks: about −0.35 V from a cap of unknown dose, though +0.11 V without the gate's silicon overlayer (Caraveo-Frescas et al., Applied Physics Letters, 2012). No measured shift was compared for Th.", "limits": "There is no silicon channel, gate metal or fixed charge, and the layer was put at the interface by hand. The potentials have no explicit long-range electrostatics. PET-MAD's energies favour large dipoles more than r²SCAN's do, so it probably exaggerates differences between layers. The slab's free faces can set its gap. The melt's height is fixed by an assumed volume for each oxide, which the added thickness mostly repeats.", "note": "This is one small glass. Its step scatters from glass to glass by 0.6 to 1.2 V, depending on the layer, so only the mean of many is a prediction. A state's shares are of its weight inside VASP's PAW spheres, and another division would give other shares.", "zero_of_the_shifts": "The blank only adds HfO₂ to HfO₂, which should shift nothing, yet its vacuum step lies 0.26 ± 0.05 V from that of the stack with no layer, for an unknown cause. So the zero of these shifts is unsure by about that much, and those from the blank were mostly more negative than the measured ones.", "threshold_shift_of_all_cells_V": {"mean": -0.355, "standard_error": 0.073, "cells": 128, "mean_from_the_stack_with_no_layer": -0.09}, "r2SCAN": {"vacuum_step_hafnia_less_silica_eV": -0.325, "slab_gap_eV": 4.07, "highest_filled_state_shares": {"O": 0.92, "Si": 0.0, "Hf": 0.08, "Gd": 0.0, "Th": 0.0}, "lowest_empty_state_shares": {"O": 0.18, "Si": 0.01, "Hf": 0.41, "Gd": 0.05, "Th": 0.36}, "threshold_shift_V": -1.07, "largest_force_left_eV_per_angstrom": 0.535, "dopants": {"Gd": {"effective_coordination_number": 5.38, "oxygen_bond_angstrom": 2.284, "share_of_its_oxygens_on_Si": 0.44, "share_of_its_oxygens_on_Hf": 0.63}, "Th": {"effective_coordination_number": 5.73, "oxygen_bond_angstrom": 2.346, "share_of_its_oxygens_on_Si": 0.36, "share_of_its_oxygens_on_Hf": 0.64}}, "Si_O_Si_bridges": 41, "oxygens_on_one_Si": 14, "O_O_bonds": 0}, "structure_from_the_learned_potentials": {"cell_angstrom": [10.5, 10.5, 29.0], "elements": "O O Si O Si O O O O O Si Si O O O O O O O Si O O Si O O O O O Si O O O O Si O Si O Si O O Si O O O Si O O O Si O Si Si Si Si Si O O O O O O O O O Si Si Si Si O Si O Si O O O Hf O O O O O O O Hf Hf O O O O O Hf Hf O O O O O O Hf Hf O O Hf O Hf O O Hf Hf O Hf Hf O O Hf O Hf O O Hf O O O O O O Hf O Hf O O Hf O O O Hf O Hf Hf O O Hf Hf O Gd O O O Gd Gd O O O O O O Th O O O Gd Th Gd O Gd", "tags": "111011001000011111000100110010101011101010011011010000000011000001111111212212121112222111212211112111111221122112221222212122221122111211222112111111111111111111111", "positions_angstrom": [[3.288, 3.155, 11.804], [10.129, 4.442, 9.269], [2.353, 0.357, 9.255], [2.556, 7.418, 8.533], [10.189, 1.811, 12.058], [8.602, 4.035, 11.563], [2.048, 0.667, 7.706], [3.734, 3.728, 5.772], [1.402, 9.613, 9.661], [0.396, 8.59, 7.488], [4.088, 7.032, 8.182], [5.14, 9.681, 6.653], [4.251, 5.845, 7.095], [4.521, 8.874, 16.615], [6.781, 8.709, 15.095], [9.396, 2.235, 13.431], [0.414, 7.254, 9.858], [0.6, 3.247, 11.482], [7.866, 5.01, 7.383], [4.957, 4.532, 6.457], [5.914, 10.472, 7.855], [8.265, 10.456, 9.096], [1.022, 4.642, 8.346], [4.654, 8.32, 7.392], [7.035, 1.932, 10.563], [6.204, 9.138, 10.03], [7.579, 8.41, 7.684], [7.849, 2.363, 8.123], [5.353, 5.411, 13.608], [9.134, 9.117, 5.611], [0.758, 0.702, 12.324], [1.551, 3.405, 7.434], [6.94, 4.35, 9.735], [1.189, 8.236, 8.836], [4.961, 0.173, 11.985], [0.935, 6.93, 11.378], [4.278, 8.343, 11.522], [7.139, 3.821, 8.202], [2.505, 6.484, 11.332], [9.204, 5.132, 5.24], [2.184, 3.163, 10.707], [6.347, 9.361, 5.578], [3.873, 10.435, 5.98], [2.08, 4.439, 9.634], [4.841, 9.716, 10.732], [7.524, 7.031, 5.497], [4.964, 5.861, 12.087], [2.057, 1.761, 9.944], [2.306, 0.413, 6.122], [3.84, 10.302, 9.603], [7.704, 5.474, 5.835], [7.001, 9.549, 8.678], [0.225, 5.644, 5.628], [2.143, 3.384, 5.892], [7.676, 8.526, 6.058], [5.615, 3.677, 7.673], [6.231, 4.824, 5.428], [2.024, 1.841, 5.389], [4.682, 6.601, 9.615], [9.501, 1.664, 10.536], [0.423, 7.21, 5.172], [0.58, 5.734, 7.222], [1.295, 9.807, 5.456], [1.266, 4.502, 5.063], [0.193, 8.676, 5.896], [4.075, 6.754, 11.116], [10.013, 4.408, 10.88], [8.217, 1.492, 9.536], [10.479, 5.659, 11.766], [7.091, 3.484, 11.1], [6.192, 3.516, 12.388], [8.59, 8.81, 15.378], [9.256, 7.062, 22.102], [7.25, 1.732, 15.934], [7.507, 9.815, 23.876], [5.759, 8.526, 23.496], [4.1, 0.684, 20.228], [2.261, 4.542, 21.912], [3.948, 8.789, 19.862], [4.011, 2.132, 23.935], [2.135, 2.995, 15.753], [0.634, 0.848, 15.883], [7.537, 4.793, 16.352], [9.263, 3.284, 23.5], [0.508, 0.698, 22.402], [5.765, 4.534, 21.916], [0.512, 2.132, 23.929], [2.201, 6.879, 16.961], [3.838, 3.398, 19.707], [1.886, 4.351, 17.808], [9.257, 8.527, 23.494], [0.203, 6.919, 16.653], [4.004, 9.817, 23.87], [7.508, 7.375, 23.923], [2.276, 1.325, 18.303], [7.549, 5.779, 20.257], [3.658, 6.005, 19.963], [10.391, 8.674, 15.768], [7.508, 5.943, 22.396], [4.448, 1.849, 18.526], [9.372, 1.529, 17.765], [8.197, 3.314, 19.315], [5.852, 9.53, 19.799], [5.341, 0.428, 14.486], [2.308, 10.224, 19.772], [4.006, 7.377, 23.922], [4.008, 4.572, 23.868], [2.175, 4.525, 19.788], [9.195, 1.073, 15.495], [0.504, 9.818, 23.867], [4.007, 5.946, 22.396], [9.334, 5.013, 19.717], [7.626, 0.512, 20.29], [7.513, 2.13, 23.937], [4.009, 0.698, 22.408], [0.51, 4.573, 23.864], [3.823, 7.651, 18.17], [5.762, 9.785, 21.918], [2.259, 7.065, 22.098], [5.763, 3.281, 23.503], [2.261, 1.813, 22.114], [8.62, 7.117, 15.557], [5.758, 7.059, 22.106], [8.988, 9.938, 14.183], [2.256, 9.788, 21.912], [9.261, 4.538, 21.913], [2.262, 3.284, 23.498], [5.762, 1.81, 22.121], [6.074, 10.461, 16.272], [9.616, 5.986, 18.012], [9.259, 1.813, 22.116], [7.51, 0.696, 22.409], [9.597, 3.194, 16.024], [0.467, 0.516, 20.267], [5.846, 3.242, 18.052], [2.258, 8.529, 23.492], [2.122, 9.089, 18.184], [7.713, 3.093, 17.325], [0.508, 5.948, 22.39], [7.513, 4.571, 23.871], [9.253, 9.788, 21.916], [9.273, 1.558, 19.742], [0.898, 2.578, 17.274], [0.509, 7.377, 23.918], [4.709, 2.122, 13.146], [2.77, 9.544, 14.371], [6.014, 7.92, 18.63], [6.938, 5.595, 13.923], [6.385, 6.779, 16.193], [0.727, 9.603, 13.74], [0.271, 3.25, 19.433], [4.575, 4.139, 14.282], [0.481, 5.584, 15.216], [5.931, 0.35, 18.336], [4.312, 1.192, 16.654], [0.652, 8.008, 12.458], [2.961, 4.984, 15.841], [8.237, 9.94, 16.556], [0.611, 5.804, 20.315], [4.692, 5.868, 17.391], [2.631, 10.341, 16.388], [8.942, 4.771, 14.522], [4.731, 8.971, 13.81], [4.709, 6.652, 14.551], [5.571, 4.94, 19.51]]}, "structure_after_r2SCAN": {"cell_angstrom": [10.5, 10.5, 29.0], "elements": "O O Si O Si O O O O O Si Si O O O O O O O Si O O Si O O O O O Si O O O O Si O Si O Si O O Si O O O Si O O O Si O Si Si Si Si Si O O O O O O O O O Si Si Si Si O Si O Si O O O Hf O O O O O O O Hf Hf O O O O O Hf Hf O O O O O O Hf Hf O O Hf O Hf O O Hf Hf O Hf Hf O O Hf O Hf O O Hf O O O O O O Hf O Hf O O Hf O O O Hf O Hf Hf O O Hf Hf O Gd O O O Gd Gd O O O O O O Th O O O Gd Th Gd O Gd", "tags": "111011001000011111000100110010101011101010011011010000000011000001111111212212121112222111212211112111111221122112221222212122221122111211222112111111111111111111111", "positions_angstrom": [[3.347, 3.423, 11.819], [10.15, 4.485, 9.248], [2.405, 0.4, 9.251], [2.556, 7.418, 8.533], [10.425, 1.791, 11.788], [8.676, 4.012, 11.477], [2.048, 0.667, 7.706], [3.734, 3.728, 5.772], [1.448, 9.636, 9.642], [0.396, 8.59, 7.488], [4.088, 7.032, 8.182], [5.14, 9.681, 6.653], [4.251, 5.845, 7.095], [4.933, 9.581, 16.474], [7.261, 9.403, 15.109], [9.706, 2.286, 13.134], [0.418, 7.32, 9.925], [0.738, 3.26, 11.306], [7.866, 5.01, 7.383], [4.957, 4.532, 6.457], [5.914, 10.472, 7.855], [8.284, 10.449, 9.055], [1.022, 4.642, 8.346], [4.654, 8.32, 7.392], [7.193, 1.924, 10.606], [6.226, 9.189, 10.048], [7.579, 8.41, 7.684], [7.849, 2.363, 8.123], [5.862, 5.937, 13.592], [9.134, 9.117, 5.611], [1.043, 0.706, 11.978], [1.551, 3.405, 7.434], [6.938, 4.33, 9.727], [1.189, 8.236, 8.836], [5.062, 0.401, 11.915], [0.949, 6.971, 11.429], [4.272, 8.549, 11.537], [7.139, 3.821, 8.202], [2.548, 6.665, 11.418], [9.204, 5.132, 5.24], [2.346, 3.286, 10.633], [6.347, 9.361, 5.578], [3.873, 10.435, 5.98], [2.147, 4.563, 9.572], [4.884, 9.881, 10.728], [7.524, 7.031, 5.497], [5.066, 6.175, 12.187], [2.322, 1.879, 9.861], [2.306, 0.413, 6.122], [3.886, 10.327, 9.541], [7.704, 5.474, 5.835], [7.001, 9.549, 8.678], [0.225, 5.644, 5.628], [2.143, 3.384, 5.892], [7.676, 8.526, 6.058], [5.615, 3.677, 7.673], [6.231, 4.824, 5.428], [2.024, 1.841, 5.389], [4.672, 6.685, 9.65], [9.679, 1.66, 10.315], [0.423, 7.21, 5.172], [0.58, 5.734, 7.222], [1.295, 9.807, 5.456], [1.266, 4.502, 5.063], [0.193, 8.676, 5.896], [4.132, 6.954, 11.166], [10.072, 4.391, 10.852], [8.28, 1.488, 9.491], [10.59, 5.61, 11.771], [7.152, 3.487, 11.102], [6.219, 3.645, 12.337], [9.023, 9.539, 15.315], [9.673, 8.072, 21.86], [7.693, 2.424, 15.731], [7.924, 10.824, 23.633], [6.176, 9.536, 23.254], [4.46, 1.689, 19.976], [2.678, 5.552, 21.67], [4.463, 9.77, 19.708], [4.427, 3.142, 23.692], [2.639, 3.811, 15.401], [1.047, 1.653, 15.609], [7.959, 5.62, 16.105], [9.68, 4.293, 23.258], [0.925, 1.708, 22.159], [6.181, 5.544, 21.673], [0.929, 3.142, 23.687], [2.73, 7.655, 17.012], [4.157, 4.266, 19.315], [2.169, 5.096, 17.571], [9.674, 9.536, 23.252], [0.77, 7.717, 16.68], [4.421, 10.826, 23.628], [7.925, 8.384, 23.68], [2.64, 2.129, 17.978], [7.951, 6.721, 20.045], [4.105, 6.894, 19.817], [10.957, 9.437, 15.79], [7.925, 6.953, 22.154], [4.783, 2.675, 18.156], [9.868, 2.514, 17.559], [8.57, 4.278, 19.002], [6.345, 10.472, 19.601], [5.837, 0.945, 14.271], [2.718, 11.16, 19.588], [4.422, 8.386, 23.68], [4.425, 5.581, 23.626], [2.472, 5.34, 19.583], [9.606, 1.78, 15.153], [0.921, 10.827, 23.624], [4.424, 6.955, 22.154], [9.715, 5.924, 19.541], [8.037, 1.531, 20.044], [7.929, 3.14, 23.695], [4.426, 1.708, 22.166], [0.927, 5.583, 23.621], [4.272, 8.446, 18.202], [6.179, 10.794, 21.675], [2.676, 8.074, 21.856], [6.18, 4.29, 23.26], [2.678, 2.822, 21.872], [9.147, 7.876, 15.4], [6.175, 8.068, 21.863], [9.479, 10.44, 14.032], [2.673, 10.798, 21.67], [9.678, 5.547, 21.67], [2.678, 4.294, 23.256], [6.178, 2.819, 21.878], [6.496, 11.185, 16.093], [9.93, 6.83, 17.803], [9.676, 2.823, 21.874], [7.927, 1.705, 22.167], [9.997, 3.946, 15.561], [0.899, 1.499, 20.045], [6.253, 3.985, 17.73], [2.674, 9.538, 23.249], [2.519, 9.838, 18.164], [8.144, 3.893, 17.007], [0.924, 6.957, 22.148], [7.93, 5.58, 23.628], [9.669, 10.798, 21.673], [9.731, 2.567, 19.532], [1.33, 3.338, 16.808], [0.926, 8.387, 23.676], [4.684, 2.684, 13.483], [3.11, 9.984, 14.246], [6.528, 8.849, 18.458], [7.466, 6.005, 13.415], [6.916, 7.635, 16.429], [1.091, 9.747, 13.531], [0.645, 4.216, 19.531], [5.116, 4.741, 14.419], [1.101, 6.476, 15.197], [6.255, 1.208, 18.09], [4.644, 1.9, 16.282], [0.45, 7.878, 12.635], [3.504, 5.816, 15.792], [8.74, 10.728, 16.424], [1.033, 6.781, 20.044], [5.16, 6.662, 17.378], [2.913, 10.894, 16.231], [9.477, 5.822, 14.332], [5.141, 9.468, 13.748], [5.402, 7.234, 14.55], [6.004, 5.633, 19.34]]}, "run_times": ["melt and quench of 2 cells with the learned potential PET-MAD, 64 runs (165 atoms): 2,091 to 6,829 s each on 4 vCPUs (AMD EPYC, Intel Xeon).", "r²SCAN relaxation in VASP, 128 runs (165 atoms): 1,042 to 4,880 s each on 16 vCPUs (AMD EPYC, Intel Xeon).", "HSE06 single point in VASP, 4 runs (165 atoms): 1,781 to 2,546 s each on 16 vCPUs (AMD EPYC)."]}